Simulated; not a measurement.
{"formula": "Fe5AlSi4", "space_group": "P4/mmm", "property": "orbital make-up of the electronic states", "method": {"name": "r²SCAN, with Löwdin's projections of the states", "program": "our DFT code", "known_error": "In our tests on 61 crystals, our DFT code and VASP agreed within 0.05 eV on a centre and 1 point on a share nine times in ten, but another choice of orbitals often changes a share by 10 to 60% of itself, and typically moves a centre by 0.1 eV, or by 0.3 for an early metal's d and 0.7 for a metal's p."}, "notes": ["Our DFT code projects the states on free atoms' orbitals, made orthogonal by Löwdin's method, and our own script averages over energy, so counts and shares are approximate.", "A shell's centre is the mean energy of the middle 80% of its filled states, over all its element's atoms, and its marks are the means around their 10% and 90% points. Its count includes its share of the bonds, so a formally empty shell has one too.", "Energies are from the Fermi level, and states are counted down to −12 eV, or −17 for Al 3p and Si 3p. A shell may have gaps between its marks, so its centre is a mean and needn't be a level. Weight in a distant band can pull a mark far out, and the centre too.", "Densities of states are of both spins, and are converged to about 5%, except beside narrow peaks and in dips. Those at the Fermi level are averaged over about 0.1 eV, so beside a steep edge they take in its tail.", "The rest of the states lies in shells that aren't named, such as most elements' outer s, or in no orbital, as between the atoms. Most metals' empty p shells aren't projected on, so their neighbours' counts and shares take in part of that weight.", "The remaining notes are on the crystal's structure and ground state.", "r²SCAN puts the magnetic metals Cr, Fe and Co too low in energy beside many of their compounds, so one that has been made can seem unstable, most of all where that element is among its competing phases."], "structure": {"cell": {"a": 2.743, "c": 13.763}, "sites": [["Fe", "1a", 0, 0, 0], ["Fe", "2g", 0, 0, 0.1958], ["Fe", "2g", 0, 0, 0.3905], ["Al", "1d", 0.5, 0.5, 0.5], ["Si", "2h", 0.5, 0.5, 0.0995], ["Si", "2h", 0.5, 0.5, 0.2997]], "relaxed_in": "r²SCAN", "starting_structure": "a calculated one from the Alexandria database"}, "values": {"filled_shells": {"Fe 3d": {"electrons_per_atom": 7.2, "centre_eV": -1.92, "lower_mark_eV": -5.0, "upper_mark_eV": -0.6}, "Al 3p": {"electrons_per_atom": 2.3, "centre_eV": -4.35, "lower_mark_eV": -8.9, "upper_mark_eV": -1.3}, "Si 3p": {"electrons_per_atom": 2.8, "centre_eV": -5.51, "lower_mark_eV": -9.9, "upper_mark_eV": -2.0}}, "states_at_the_fermi_level_per_eV_per_atom": 0.19, "mean_states_per_eV_per_atom_in_ranges_from_the_fermi_level": {"−1.5 to 0 eV": 1.18, "−0.3 to 0 eV": 0.4, "0 to 0.3 eV": 0.14, "0 to 1.5 eV": 0.43}, "shares_at_the_fermi_level_percent": {"Fe 3d": 73, "Si 3p": 10, "Al 3p": 4, "the rest": 14}, "states_at_the_fermi_level_per_eV_per_atom_of_its_element": {"Fe 3d": 0.28, "Al 3p": 0.075, "Si 3p": 0.046}}, "ground_state": {"method": "r²SCAN", "program": "our DFT code", "energy_above_hull_meV_per_atom": 18, "magnetic_order": "none"}, "notes_on_the_results": {"notes": ["Within 1.5 eV of the Fermi level the density of states, per eV and atom and averaged over about 0.1 eV, is highest (1.67) at −1.25 eV. It stays above half of that from −2.23 to −0.38 eV, which reaches beyond those 1.5 eV. Within 1.5 eV of the Fermi level it is lowest (0.091) at +0.55 eV."]}, "run_times": {"this_property": ["Our DFT code, r²SCAN single point with density of states (10 atoms, 507 k-points, 2,880-point k-mesh for the density of states): 8 s on 16 vCPUs (AMD EPYC)."]}}